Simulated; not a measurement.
{"formula": "NaMn3(CO3)4", "space_group": "R32", "property": "band gap", "method": {"name": "HSE06, without phonons or spin–orbit coupling", "program": "dft", "known_error": "In our tests HSE06 and r²SCAN disagreed on which magnets are half-metals, as on Co₂MnSi and Co₂FeSi, and we have no test of one spin's gap against measurement."}, "notes": ["HSE06 exaggerates a metal's splitting of the spins, and can make a half-metal of one that really has no such gap, or no moments.", "The calculation keeps the crystal's symmetry, so it could miss a gap that needs orbitals or charges to order, or atoms to pair.", "The remaining notes are on the crystal's structure and ground state.", "r²SCAN+U can choose the wrong magnetic order, or give one to a crystal that really has none."], "caution": "The crystal's structure or ground state is in some doubt; see the notes after the results.", "values": {"band_gap_eV": 0.0, "gap_of_one_spin_eV": 6.21, "sizes_of_the_largest_moments_within_atomic_spheres_μB": {"Mn": 4.03}}, "structure": {"cell": {"a": 9.652, "c": 7.947}, "sites": [["Na", "3a", 0, 0, 0], ["Mn", "9d", 0.535, 0, 0], ["C", "3b", 0, 0, 0.5], ["C", "9e", 0.4624, 0, 0.5], ["O", "9e", 0.5973, 0, 0.5], ["O", "9e", 0.8672, 0, 0.5], ["O", "18f", 0.0006, 0.2007, 0.8103]], "relaxed_in": "r²SCAN+U (U = 1.7 eV on Mn)", "starting_structure": "a calculated one from the Alexandria database"}, "ground_state": {"method": "r²SCAN+U", "program": "dft", "energy_above_hull_meV_per_atom": 19, "band_gap_eV": 0.0, "magnetic_order": "ferromagnetic", "kind_of_order_is_decided_in_this_method": false}, "notes_on_the_results": {"notes": ["It is a half-metal in HSE06: the minority spin has a gap of 6.21 eV, with the Fermi level about 2.0 eV above the gap's lower edge.", "In r²SCAN+U it is a half-metal too.", "The remaining notes are on the crystal's structure and ground state.", "The magnetic order is undecided, since the lowest states are too close to rank with confidence.", "The ground state's Fermi level lies about 0.3 eV below a gap of about 3.3 eV, with 1 hole between them for every 20 atoms. A functional without exact exchange, or a high symmetry, can spread out a carrier that the real crystal traps.", "The crystal comes out as a metal with its U, which suits insulators: a U favours moments, and an order of charges or orbitals that would open a gap can be missed."]}, "run_times": {"this_property": ["HSE06 single point with band energies, 2 runs (20 atoms, 100 k-points, bands at 7 k-points, spin-polarised): 1.8 to 2.3 min each on 16 vCPUs (AMD EPYC).", "PBEsol+U single point, 2 runs (20 atoms, 3×3×3 k-mesh, spin-polarised): 7 to 8 s each on 4 vCPUs (Intel Xeon).", "PBEsol+U search for the lowest filling of the orbitals (20 atoms, 3×3×3 k-mesh, spin-polarised, light settings): 16 s on 4 vCPUs (Intel Xeon).", "Together these used 68 vCPU-minutes."]}}